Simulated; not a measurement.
{"formula": "VSn2", "space_group": "Fddd", "property": "vacancy", "of": {"defect": "V vacancy", "charge": 0}, "method": {"name": "r²SCAN supercell, relaxed in a fixed cell", "program": "dft", "known_error": "In 25 pure metals the vacancy's energy was 0.3 eV from the measured one on average and up to 1.1 eV off; no alloy or metallic compound was checked, and of magnetic compounds only two oxides, whose O vacancies were 0.3 and 0.9 eV too high."}, "notes": ["The values leave out spin–orbit coupling.", "The remaining notes are on the crystal's structure and ground state.", "r²SCAN puts grey tin, the reference for Sn, about 0.1 eV per atom too far below white tin, the metal (against the real difference in Mehl et al., arXiv:2010.07168). So a metal's formation energy can be about 0.1 eV too high for each Sn atom, as our fit to measured intermetallics also finds, with a wide scatter. That changes its energy above the hull only where elemental Sn is a competing phase.", "r²SCAN can give a metal moments that are too large, or that the real one lacks, and can choose the wrong order.", "r²SCAN's large moments on V made several metals' volumes over 5% too large in our tests."], "caution": "The crystal's structure or ground state is in some doubt; see the notes after the results.", "values": {"formation_energy_with_its_atom_put_in_its_element_eV": null, "element_as": null, "change_of_net_moment_muB": null}, "structure": {"origin_choice": 2, "cell": {"a": 5.513, "b": 9.616, "c": 18.75}, "sites": [["V", "16g", 0.125, 0.125, 0.2521], ["Sn", "16f", 0.125, 0.2904, 0.125], ["Sn", "16g", 0.125, 0.125, 0.5421]], "relaxed_in": "r²SCAN", "starting_structure": "a measured one from the Crystallography Open Database"}, "ground_state": {"method": "r²SCAN", "program": "dft", "energy_above_hull_meV_per_atom": 38, "magnetic_order": "antiferromagnetic"}, "notes_on_the_results": {"notes": ["Its energy isn't settled. The crystal itself has a lower form, into which the defect lets it relax. With the atom put back, the supercell of 48 atoms relaxes to 12 meV per atom under the crystal, or 0.57 eV in all. There V has moved furthest, by 0.07 Å, and to within 0.1 Å the space group is Fddd. It changes the moments of atoms over 5.4 Å away by up to 3.1 μB, so the supercell has left the crystal's magnetic state. In a supercell of 48 atoms that repeats every 10.5 Å, the calculation gave 1.03 eV for the vacancy on V, against bcc V (space group Im-3m). The vacancy is set against the supercell relaxed without it, which lies 0.57 eV under the undistorted crystal. The cell's net moment changed by 1.92 μB. A lone vacancy's energy in this crystal may be very different, so nothing here counts as a value. A learned potential (PET-OMat) gave DFT its first guess.", "The remaining notes are on the crystal's structure and ground state.", "Learned potentials relaxed some other structures of this formula and put them higher, and DFT didn't calculate them, so one may still be lower.", "In its magnetic order, a distortion strains the crystal by up to 0.4% and shifts atoms by up to 0.06 Å, which is averaged out in the structure that is given."]}, "run_times": {"this_property": ["The learned potential PET-OMat, relaxations of a supercell with a vacancy (47 atoms, 2 defect positions): 25 s on 16 vCPUs (AMD EPYC).", "r²SCAN relaxation in a fixed cell, with its SCF unconverged, 3 runs (3×3×3 k-mesh, spin-polarised): from 26 min (47 atoms) to 84 min (48 atoms, 3 steps) on 16 vCPUs (AMD EPYC), summing to 2.5 h.", "r²SCAN relaxation in a fixed cell, 3 runs (3×3×3 k-mesh, spin-polarised): from 71 min (48 atoms, 5 steps) to 1.8 h (47 atoms, 9 steps) on 32 vCPUs (AMD EPYC), summing to 4.2 h.", "r²SCAN single point, 4 runs (spin-polarised): from 85 s (24 atoms, 54 k-points) to 11 min (24 atoms, 360 k-points) on 16 vCPUs (AMD EPYC), summing to 29 min.", "r²SCAN single point, 3 runs (180 k-points, spin-polarised): from 47 min (48 atoms) to 63 min (47 atoms) on 32 vCPUs (AMD EPYC), summing to 2.7 h.", "Together these used 269 vCPU-hours.", "Its runs, timed or not, include those on the perfect crystal, but not any shared ones behind its element's energy."]}}